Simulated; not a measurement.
{"formula": "Ti2Cu3Al", "space_group": "P6_3/mmc", "property": "magnetic moments under pressure", "method": {"name": "r²SCAN, from cells of slightly less and more volume with the shape and atoms relaxed, at 0 K", "program": "dft", "known_error": "In our tests of r²SCAN on three strongly magnetic metals, the net moment's fall with pressure was within 12% of the measured one in two of them, but three times too small in YFe₂, and in 29 crystals whose d ln m/d ln V was 1 or more, another meta-GGA found no magnetic order in half, and typically differed by a factor of two in the rest."}, "notes": ["The remaining notes are on the crystal's structure and ground state.", "r²SCAN can give a metal moments that are too large, or that the real one lacks, and can choose the wrong order."], "values": {"log_moment_slope_with_log_volume": 0.51, "hydrostatic_bulk_modulus_GPa": 140}, "structure": {"cell": {"a": 4.945, "c": 7.881}, "sites": [["Ti", "4f", "1/3", "2/3", 0.0634], ["Cu", "6h", 0.8289, 0.6578, 0.25], ["Al", "2a", 0, 0, 0]], "relaxed_in": "r²SCAN", "starting_structure": "a calculated one from the Alexandria database"}, "ground_state": {"method": "r²SCAN", "program": "dft", "energy_above_hull_meV_per_atom": 0, "magnetic_order": "ferromagnetic"}, "notes_on_the_results": {"notes": ["With 2% less and more volume (steps of 0.02 in ln V), and the shape and atoms relaxed, in the same magnetic order, the pressure changes by +2.92 and −2.67 GPa, which is a bulk modulus of 140 GPa. Each 1% of volume changes a by 0.33% and c by 0.35%.", "The integral of the spin density's size, which is 0.54 μB per atom, changes by −1.00% when squeezed and by +1.05% when stretched, so d ln m/d ln V is 0.51. The net moment changes by −0.026 and +0.028 μB per formula unit."]}, "run_times": {"this_property": ["r²SCAN relaxation in a fixed cell, 5 runs (12 atoms, 700 k-points, spin-polarised): from 17 s (1 step) to 29 s (3 steps) on 16 vCPUs (AMD EPYC), summing to 1.9 min."]}}